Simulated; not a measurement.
{"formula": "Li5GeP3", "space_group": "P2_1/c", "property": "electric field gradients and quadrupole couplings", "method": {"name": "r²SCAN", "program": "dft", "known_error": "In our tests on 74 crystals, 83 quadrupole couplings of various elements lay typically 10% from the measured ones, and within 25% four times in five, though small ones can be far off."}, "notes": ["The gradients are for atoms at rest. Vzz is the tensor's principal value of largest size. A coupling is the size of eQVzz/h, for the isotope's tabulated quadrupole moment Q (Stone, IAEA, INDC(NDS)-0833, 2021). A site's number counts its element's sites in the structure's order.", "The remaining notes are on the crystal's structure and ground state.", "The gap in r²SCAN is typically 20 to 30% too narrow, by our tests."], "caution": "Some of these results are doubtful; see the notes after them.", "values": {"sites": {"Li1": {"Vzz_1e21_V_per_m2": -0.063, "asymmetry": 0.2, "Vzz_axis": "at 70° to its shortest bond (to P)", "isotope": "7Li", "quadrupole_coupling_size_MHz": 0.061, "highest_NQR_line_MHz": 0.03}, "Li2": {"Vzz_1e21_V_per_m2": 0.109, "asymmetry": 0.01, "Vzz_axis": "at 75° to its shortest bond (to P)", "isotope": "7Li", "quadrupole_coupling_size_MHz": 0.106, "highest_NQR_line_MHz": 0.053}, "Li3": {"Vzz_1e21_V_per_m2": -0.021, "asymmetry": 0.67, "Vzz_axis": "towards a neighbouring P", "isotope": "7Li", "quadrupole_coupling_size_MHz": 0.02, "highest_NQR_line_MHz": 0.011}, "Li4": {"Vzz_1e21_V_per_m2": -0.056, "asymmetry": 0.95, "Vzz_axis": "at 42° to its shortest bond (to P)", "isotope": "7Li", "quadrupole_coupling_size_MHz": 0.054, "highest_NQR_line_MHz": 0.031}, "Li5": {"Vzz_1e21_V_per_m2": -0.093, "asymmetry": 0.46, "Vzz_axis": "at 85° to its shortest bond (to P)", "isotope": "7Li", "quadrupole_coupling_size_MHz": 0.09, "highest_NQR_line_MHz": 0.047}, "Ge": {"Vzz_1e21_V_per_m2": 3.55, "asymmetry": 1.0, "isotope": "73Ge", "quadrupole_coupling_size_MHz": 16.8, "highest_NQR_line_MHz": 2.56}, "P1": {"Vzz_1e21_V_per_m2": 7.66, "asymmetry": 0.06}, "P2": {"Vzz_1e21_V_per_m2": -7.97, "asymmetry": 0.77}, "P3": {"Vzz_1e21_V_per_m2": 7.85, "asymmetry": 0.12}}}, "structure": {"cell": {"a": 7.312, "b": 6.67, "c": 13.767, "beta": 121.37}, "sites": [["Li", "4e", 0.0072, 0.1618, 0.0817], ["Li", "4e", 0.1109, 0.5157, 0.2654], ["Li", "4e", 0.244, 0.5453, 0.0924], ["Li", "4e", 0.3102, 0.6147, 0.7447], ["Li", "4e", 0.4125, 0.0758, 0.1034], ["Ge", "4e", 0.3372, 0.1561, 0.4083], ["P", "4e", 0.0493, 0.2176, 0.9137], ["P", "4e", 0.3246, 0.7005, 0.9253], ["P", "4e", 0.3631, 0.2326, 0.7572]], "relaxed_in": "r²SCAN", "starting_structure": "a guess, made by putting other elements into another crystal's structure, and relaxing or resizing it with learned potentials"}, "ground_state": {"method": "r²SCAN", "program": "dft", "energy_above_hull_meV_per_atom": 19, "magnetic_order": "none"}, "notes_on_the_results": {"notes": ["Where the asymmetry is near 1, Vzz's sign and axis say little.", "The remaining notes are on the crystal's structure and ground state.", "The crystal lies 19 meV per atom above another structure of this formula, one from our own calculations in space group C2/m."]}, "run_times": {"this_property": ["r²SCAN single point with electric field gradients (36 atoms, 72 k-points): 23 s on 16 vCPUs (Intel Xeon)."]}}